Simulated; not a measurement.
{"formula": "BAs", "space_group": "F-43m", "property": "point defect", "of": {"defect": "Si on B's site"}, "method": {"name": "r²SCAN supercell at one k-point, searched from several starting structures in PBEsol, corrected for its size, and set against HSE06's band edges, with the energies of the states that are stable or nearly so from a larger supercell of 128 atoms", "program": "VASP 6.6.1, with our DFT code for the band edges and the permittivity, and pydefect 0.10.1 for the correction", "known_error": "Twenty donors' levels were 0.15 eV from measured ones on average, but the seven deeper than 0.1 eV were 0.4 off and the worst 1.4; formation energies were 0.5 eV off for Schottky and Frenkel pairs, nearly all in halides, and a like calculation of neutral oxygen vacancies was 0.8 eV off; those tests had no larger supercell."}, "notes": ["Charges from +1 to −1 were calculated, in a supercell of 54 atoms whose images lie 10.1 Å apart. There, at one mean-value k-point, away from Γ, VASP relaxed eight defect structures with PBEsol, and then, with r²SCAN, the best at each charge that the defect held. A relaxation stops, often at its first step in the second functional, once it is predicted to gain under 4 meV more in the first or 8 meV in the second, and that gain is counted. One that runs out of steps may have up to 50 meV left. The size correction (after Kumagai and Oba) uses a static permittivity of 9.4.", "A DX centre isn't ruled out, since the search has missed that deep state of charge −1 in other such donors. Only the nearest neighbours are listed, so longer bonds may be left out.", "The remaining notes are on the crystal's structure and ground state.", "The gap in r²SCAN is typically 20 to 30% too narrow, by our tests."], "structure": {"cell": {"a": 4.784}, "sites": [["B", "4a", 0, 0, 0], ["As", "4c", 0.25, 0.25, 0.25]], "relaxed_in": "r²SCAN", "starting_structure": "a measured one from the Crystallography Open Database"}, "values": {"host_band_gap_eV": 1.83, "stable_charges": [1, 0], "further_charges_may_be_stable": true, "transition_levels": [{"charges": "+1/0", "above_valence_band_eV": 1.79, "below_conduction_band_eV": 0.04, "kind": "shallow donor"}], "formation_energy_with_fermi_level_at_valence_band_top_eV": {"+1": 0.92, "0": 2.7}, "formation_energy_with_fermi_level_in_mid_gap_eV": 1.83, "growth_for_these_energies": {"favours_the_defect": "most", "chemical_potentials_from_elements_at_0_K_eV": {"Si": -0.34, "B": -0.24}, "in_equilibrium_with": ["the phases into which the crystal would decompose, in its place", "solid B₆As from the Materials Project", "solid SiAs₂ from the Materials Project"]}}, "ground_state": {"method": "r²SCAN", "program": "our DFT code", "energy_above_hull_meV_per_atom": 19, "magnetic_order": "none"}, "notes_on_the_results": {"notes": ["Aligned by the mean electrostatic potential, HSE06's valence-band top lies 0.30 eV below r²SCAN's, and its conduction-band bottom 0.16 eV above r²SCAN's, whose gap is 1.38 eV with the supercell's settings. Unless it is said below, a deep level stays put while those edges move, so its depth changes by that edge's shift.", "With r²SCAN, VASP also relaxed the states that are stable or nearly so in a larger supercell, of 128 atoms whose images lie 13.5 Å apart, and corrected them likewise. That changed their energies by −0.07 eV at +1. The results include those changes, while the structures and any other state's energy are the first cell's. Counting from the valence-band top, the first cell alone gave (+1/0) shallow, about 0.045 eV from the conduction-band bottom by a hydrogen-like model.", "The level (+1/0) is shallow: no deeper state of its electron was found by a search that began in PBEsol, and a hydrogen-like model with a calculated band mass of 0.29 free-electron masses binds it by roughly 0.045 eV.", "At a charge of +1, it has 4 As at 2.25 Å, where B had 4 As at 2.07 Å.", "These energies put the crystal 19 meV per atom above its competing phases of other formulas, which is within the functional's error, so it is taken as level with them, which narrows the chemical potentials' range or fixes them."]}, "run_times": {"this_property": ["Our DFT code, r²SCAN single point (2 atoms, 7×7×7 k-mesh): 3 s on 4 vCPUs (AMD EPYC).", "Our DFT code, HSE06 single point with band energies (2 atoms, 8×8×8 k-mesh, bands at 2 k-points): 8 s on 16 vCPUs (AMD EPYC).", "Our DFT code, r²SCAN single point with band energies (2 atoms, 9×9×9 k-mesh, bands at 4 k-points): 4 s on 4 vCPUs (AMD EPYC).", "Our DFT code, r²SCAN DFPT Γ-point phonons, permittivity and Born charges with their ground state (2 atoms, 7×7×7 k-mesh, 7×7×7 k-mesh for the density and further k-points of its own for the field's response): 9 s on 4 vCPUs (AMD EPYC).", "pydefect, finite-size charge corrections, 8 runs: 2 s each on 4 vCPUs (Intel Xeon), summing to 16 s.", "Its runs, timed or not, include those on the perfect crystal, and any on an element, but not those behind its hull of competing phases."]}}